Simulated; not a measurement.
{"formula": "Ca2Sc4P3O2", "space_group": "I4/mmm", "property": "Bader charges", "method": {"name": "r²SCAN, with Bader's analysis of the density", "program": "our DFT code", "known_error": "In our tests on over 100 crystals, our DFT code's and VASP's mean charges of an element differed by 0.01 e in the median, and by about 0.3 e at most, in perchlorates, where our DFT code's match a calculation with all the electrons."}, "notes": ["Sites are numbered by element in the order of the structure's list, and are given only where an element's atoms differ by 0.05 e or more.", "A Bader charge is not an oxidation state: in a salt it's usually smaller, and in an alloy it also counts how the atoms share the space.", "Our own script averages the atoms' charges, and gives any maximum of the density on a bond between two like atoms of a non-metal or metalloid to those atoms.", "Electrons between the atoms, as in an electride, count as an atom's unless the density has a maximum there."], "structure": {"cell": {"a": 4.216, "c": 22.104}, "sites": [["Ca", "4e", 0, 0, 0.3032], ["Sc", "8g", 0, 0.5, 0.0777], ["P", "2a", 0, 0, 0], ["P", "4e", 0, 0, 0.1679], ["O", "4e", 0, 0, 0.411]], "relaxed_in": "r²SCAN", "starting_structure": "a calculated one from the Alexandria database"}, "values": {"mean_charges_e": {"Ca": 1.43, "Sc": 1.59, "P": -2.08, "O": -1.49}, "charges_of_unlike_sites_e": {"P1": -2.12, "P2": -2.06}, "mean_basin_volumes_Å3": {"Ca": 14.1, "Sc": 10.7, "P": 33.1, "O": 13.1}}, "ground_state": {"method": "r²SCAN", "program": "our DFT code", "energy_above_hull_meV_per_atom": 38, "magnetic_order": "none"}, "run_times": {"this_property": ["Our DFT code, r²SCAN single point with Bader charges (11 atoms, 576 k-points): 20 s on 4 vCPUs (AMD EPYC)."]}}